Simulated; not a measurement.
{"formula": "BaRhF5", "space_group": "C2/c", "property": "elastic stiffness", "method": {"name": "r²SCAN, from the stresses under small strains with the atoms relaxed, at 0 K", "program": "dft", "known_error": "In our tests of r²SCAN on semiconductors and insulators without moments, the bulk modulus was typically 6% from the measured one (167 crystals), and the shear modulus 4%, mostly too high (57)."}, "caution": "Some of these results are doubtful; see the notes after them.", "values": {"bulk_modulus_GPa": null, "shear_modulus_GPa": null, "young_modulus_GPa": null, "poisson_ratio": null, "elastically_stable": null, "elastic_constants_GPa": null, "density_g_per_cm3": 4.39}, "structure": {"cell": {"a": 9.84, "b": 7.193, "c": 7.913, "beta": 115.03}, "sites": [["Ba", "4e", 0, 0.4513, 0.25], ["Rh", "4a", 0, 0, 0], ["F", "4e", 0, 0.0683, 0.25], ["F", "8f", 0.0209, 0.2711, 0.9716], ["F", "8f", 0.2181, 0.0331, 0.6177]], "relaxed_in": "r²SCAN", "starting_structure": "a calculated one from the Alexandria database"}, "ground_state": {"method": "r²SCAN", "program": "dft", "energy_above_hull_meV_per_atom": 118, "magnetic_order": "none"}, "notes_on_the_results": {"notes": ["A strain of about 1% moves atoms by up to 0.32 Å, too far for the stresses to be taken as linear in it, so there are no reliable elastic constants. The crystal is very soft along that motion, or unstable. Atoms of the site F3, counting that element's sites in the structure's order, move furthest, one of them roughly along [021], under the strain ε₅ = −1.5%, ε₆ = +1.5% (x along a and y in the plane of a and b).", "A linear fit to the stresses all the same gives, in GPa, C₁₁ = 114, C₁₂ = −12.6, C₁₃ = 30.2, C₂₂ = 66.3, C₂₃ = 24.4, C₃₃ = 75.7, C₄₄ = 8.3, C₅₅ = 34.7, C₆₆ = 1.1, C₁₅ = 33.9, C₂₅ = −22.4, C₃₅ = −29.8, C₄₆ = −19.1 (atoms relaxed under strains of about 1%, x along a and y in the plane of a and b). By those the crystal would be mechanically unstable, but such a fit can't show that it is. These numbers may be far off, and don't count as results.", "The remaining notes are on the crystal's structure and ground state.", "The crystal lies 118 meV per atom above another structure of this formula, one built by analogy with a form of BaMnF₅, in space group P2_12_12_1.", "In our tests on compounds of Rh, Ir, Pd, Pt or Au with oxygen or a halogen, so narrow a gap in r²SCAN was typically 45 to 65% narrower than HSE06's, which may itself be too wide."]}, "run_times": {"this_property": ["r²SCAN relaxation in a fixed cell for the elastic constants, 8 runs (14 atoms, 75 k-points): from 8 s (5 steps) to 28 s (7 steps) on 16 vCPUs (AMD EPYC), summing to 2.0 min."]}}